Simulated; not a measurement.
{"formula": "Ti2Fe2RuIrAl2", "space_group": "P-4m2", "property": "magnetic ground state among collinear orders", "method": {"name": "r²SCAN", "program": "dft", "known_error": "On metals of V to Ni other than oxides and halides in our tests, it told rightly whether a magnet has a net moment or is an antiferromagnet in 82 of 96, made strong magnets' net moments 14% too large on average, and gave moments to 13 of 22 that have no magnetic order. Its competing phases and elements may have used any of our builds. Put on one zero, their energies agreed within 0.13 meV per atom in nine of ten, but about one magnetic run in fifty ended in another state."}, "notes": ["The moments are spins alone, and a site's is that within a sphere whose radius is about 0.4 of its atom's shortest bond.", "A label such as Fe1 counts that element's sites, in the structure's order.", "The values with spin–orbit coupling rest on a further run, with no atom moved and the spins started along c. All the others leave it out.", "Moments that are too large can reverse the polarisation's sign, as they do in iron.", "r²SCAN puts the magnetic metals Cr, Fe and Co too low in energy beside many of their compounds, so one that has been made can seem unstable, most of all where that element is among its competing phases.", "In our tests r²SCAN made most magnetic metals' net moments too large, a few by over half. A weak moment can be several times too large, and even a large one may not be real."], "caution": "Some of these results are doubtful; see the notes after them.", "values": {"magnetic_order": "ferrimagnetic", "kind_of_order_is_decided_in_this_method": true, "net_moment_μB_per_formula_unit": 0.67, "magnetisation_T": 0.074, "site_moments_μB": {"Ti": [0.04, -0.05, -0.11], "Fe1": 0.07, "Fe2": [2.13, -0.73], "Ru": [0.06, 0.0], "Ir": 0.03}, "spin_polarisation_at_fermi_level_percent": -21, "with_spin_orbit": {"sizes_of_spin_moments_μB": {"Fe": {"from": 0.08, "to": 2.11}}, "net_spin_moment_μB_per_formula_unit": 0.67}, "without_it_on_the_same_k_points": {"sizes_of_spin_moments_μB": {"Fe": {"from": 0.07, "to": 2.12}}, "net_spin_moment_μB_per_formula_unit": 0.67}, "list_of_orders": [{"order": "the ground state's order (spins opposed in half of the Fe2–Fe2 pairs at 4.21 Å and 2/3 at 5.95 Å)", "energy_meV_per_magnetic_atom": -48}, {"order": "spins opposed in half of the Fe1–Fe2 pairs at 4.20 Å, half of the Fe2–Fe2 pairs at 4.21 Å and all at 5.95 Å (0.6 to 1.4 μB on Fe)", "energy_meV_per_magnetic_atom": -3.1}, {"order": "parallel spins", "energy_meV_per_magnetic_atom": 0}]}, "structure": {"cell": {"a": 4.216, "c": 5.952}, "sites": [["Ti", "2g", 0, 0.5, 0.2416], ["Fe", "1a", 0, 0, 0], ["Fe", "1c", 0.5, 0.5, 0.5], ["Ru", "1b", 0.5, 0.5, 0], ["Ir", "1d", 0, 0, 0.5], ["Al", "2g", 0, 0.5, 0.7537]], "relaxed_in": "r²SCAN", "starting_structure": "a calculated one from the Open Quantum Materials Database"}, "ground_state": {"method": "r²SCAN", "program": "dft", "energy_above_hull_meV_per_atom": 37}, "notes_on_the_results": {"notes": ["By their coarse meshes of k-points, the list's energies can be several meV off.", "The polarisation is averaged over about 0.1 eV, and is negative since it favours the minority spin.", "Spins are opposed in half of the Fe2–Fe2 pairs at 4.22 Å and in 2/3 at 5.96 Å.", "This is the lowest state found from 17 collinear starts. The list's distances and energies, per magnetic atom, are from rougher runs with fewer k-points, on the structure relaxed from parallel spins. With the two compared states relaxed and with the full k-points, the best other state whose large spins aren't parallel (spins opposed in half of the Fe2–Fe2 pairs at 4.21 Å and 2/3 at 5.95 Å) lies 5.7 meV per magnetic atom higher. The list leaves out further states, from −35 up. The atoms that count as magnetic here are half of the Fe.", "In its magnetic order, a distortion strains the crystal by up to 0.3% and shifts atoms by up to 0.04 Å, which is averaged out in the structure that is given.", "The list's differences are far larger than the final runs', so its states probably have other fillings of the orbitals, and those differences aren't couplings of the spins."]}}